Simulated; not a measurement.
{"material": "amorphous Si₀.₈Nd₀.₂O₁.₉ on GaN", "family": "amorphous insulators on GaN and silicon carbide", "design": {"channel": "GaN", "host": "Si", "guest": "Nd", "share": 0.2, "nitrogen": 0}, "what": "one periodic stack of amorphous Si₀.₈Nd₀.₂O₁.₉ and GaN(0001), with two interfaces", "formula": "Ga120Nd8H18N120O85Si32", "method": "Quenched from the melt with the learned potential PET-MAD, and partly relaxed in r²SCAN (our DFT code) with the channel's inner planes held. The barriers use this stack's line-up, HSE06 edges for the channel, and dielectric-dependent PBE0 edges for the vibrating glass. The channel is two mirrored halves, whose backs are capped with hydrogen and face each other across a gap.", "check_against_measurements": {"summary": "Barriers for holes were compared with 18 photoemission values from three groups, mostly of simple oxides on GaN. A change of insulator within one group's values was 0.63 eV off, against 1.03 eV for predicting no change, but among the metal oxides alone it was hardly better than predicting no change. Barriers for electrons failed the same check (1.6 eV off, no better than no change), and oxynitrides, the interface's own dipole and the other properties are unchecked.", "properties": {"barrier for holes": {"bar": "missed, with an error in a change of 0.63 eV, where 0.5 was allowed and predicting no change gives 1.03", "least_change_taken_as_resolved": "0.65 eV"}}, "failed": {"barrier for electrons": "an error in a change of 1.63 eV, against a bar of 0.50 and 1.60 for predicting no change"}}, "known_limit": "Against 12 measured cases on GaN and SiC, ten of this method's conduction edges were within about 0.8 eV, as often high as low. MgO's was about 3 eV too low, and that of an oxide of Al and Ti 1.5 eV too high. So a change in the barrier for electrons between insulators was no better than predicting none. Where our DFT code holds a lanthanide's 4f shell in the core, it uses pslibrary's PAW files with an added f projector. That projector was set by agreement with VASP, so a repeat in VASP isn't wholly independent.", "caveats": ["The learned potential treated Nd as La. DFT has Nd with its 4f shell in the core, so the edges leave out any 4f levels.", "By our own rule, a cell is partly crystallised if its cations' strongest Bragg peak is over half a perfect crystal's. Glassy ones have 0.15 to 0.4 of it, and some lie between.", "The hybrid's gaps of these glasses can miss those of real films by about 2 eV either way. Silica's is 9.9 eV against a measured 8.9 (Afanas'ev and Stesmans, 2000), and MgO's barriers on GaN are 2.3 eV for holes and 0.1 for electrons, against a measured 1.2 and 2.8 (Supardan and colleagues, 2019)."], "against_photoemission": "This very pair wasn't compared. In the check's SiO₂ on GaN, the barrier for holes is within 0.1 eV of the median of 2 series of measurements (whose values span 1.2 eV). This design may miss by another amount.", "quench_ps": 13.8, "partly_crystallised": false, "strongest_bragg_peak_of_the_cations": 0.252, "barriers_ev": {"electrons": 3.244, "holes": 1.544}, "r2scan_gap_at_one_k_point_ev": 2.342, "largest_force_left_ev_angstrom": 0.35, "structure_from_learned_potential": {"lattice_angstrom": [[9.567, 5.524, 0.0], [-9.567, 5.524, 0.0], [0.0, 0.0, 47.423]], "sites_fractional": [["Ga", 0.9993, 0.5011, 0.5924], ["Ga", 0.1781, 0.8501, 0.5889], ["Ga", 0.998, 0.0034, 0.5867], ["Ga", 0.1753, 0.3423, 0.593], ["Ga", 0.3363, 0.6733, 0.5917], ["Ga", 0.3303, 0.1558, 0.5923], ["Ga", 0.5012, 0.505, 0.5892], ["Ga", 0.6673, 0.8333, 0.5901], ["Ga", 0.5077, 0.0019, 0.5893], ["Ga", 0.6661, 0.3324, 0.5936], ["Ga", 0.8292, 0.6633, 0.5918], ["Ga", 0.8439, 0.1686, 0.5944], ["N", 0.1657, 0.6736, 0.5794], ["N", 0.3432, 0.004, 0.5745], ["N", 0.1688, 0.1691, 0.5796], ["N", 0.3354, 0.5065, 0.5772], ["N", 0.503, 0.8338, 0.5769], ["N", 0.495, 0.3303, 0.5798], ["N", 0.668, 0.6668, 0.5761], ["N", 0.8331, 0.0013, 0.577], ["N", 0.6781, 0.1714, 0.5794], ["N", 0.8312, 0.4987, 0.5786], ["N", 0.0018, 0.8357, 0.5798], ["N", 0.0066, 0.3366, 0.5792], ["Ga", 0.1664, 0.6667, 0.5373], ["Ga", 0.3349, 0.0008, 0.5349], ["Ga", 0.1686, 0.1688, 0.5369], ["Ga", 0.3334, 0.501, 0.5366], ["Ga", 0.5, 0.8329, 0.5364], ["Ga", 0.4998, 0.3325, 0.5376], ["Ga", 0.6667, 0.6667, 0.536], ["Ga", 0.8319, 0.0006, 0.5361], ["Ga", 0.6693, 0.1681, 0.5377], ["Ga", 0.8327, 0.4991, 0.5374], ["Ga", 0.9995, 0.8322, 0.5365], ["Ga", 0.0006, 0.3333, 0.5378], ["N", 0.0, 0.5, 0.5234], ["N", 0.1667, 0.8333, 0.5234], ["N", 0.0, 0.0, 0.5234], ["N", 0.1667, 0.3333, 0.5234], ["N", 0.3333, 0.6667, 0.5234], ["N", 0.3333, 0.1667, 0.5234], ["N", 0.5, 0.5, 0.5234], ["N", 0.6667, 0.8333, 0.5234], ["N", 0.5, 0.0, 0.5234], ["N", 0.6667, 0.3333, 0.5234], ["N", 0.8333, 0.6667, 0.5234], ["N", 0.8333, 0.1667, 0.5234], ["Ga", 0.0, 0.5, 0.4821], ["Ga", 0.1667, 0.8333, 0.4821], ["Ga", 0.0, 0.0, 0.4821], ["Ga", 0.1667, 0.3333, 0.4821], ["Ga", 0.3333, 0.6667, 0.4821], ["Ga", 0.3333, 0.1667, 0.4821], ["Ga", 0.5, 0.5, 0.4821], ["Ga", 0.6667, 0.8333, 0.4821], ["Ga", 0.5, 0.0, 0.4821], ["Ga", 0.6667, 0.3333, 0.4821], ["Ga", 0.8333, 0.6667, 0.4821], ["Ga", 0.8333, 0.1667, 0.4821], ["N", 0.1667, 0.6667, 0.4686], ["N", 0.3333, 1.0, 0.4686], ["N", 0.1667, 0.1667, 0.4686], ["N", 0.3333, 0.5, 0.4686], ["N", 0.5, 0.8333, 0.4686], ["N", 0.5, 0.3333, 0.4686], ["N", 0.6667, 0.6667, 0.4686], ["N", 0.8333, 1.0, 0.4686], ["N", 0.6667, 0.1667, 0.4686], ["N", 0.8333, 0.5, 0.4686], ["N", 0.0, 0.8333, 0.4686], ["N", 1.0, 0.3333, 0.4686], ["Ga", 0.1667, 0.6667, 0.4273], ["Ga", 0.3333, 1.0, 0.4273], ["Ga", 0.1667, 0.1667, 0.4273], ["Ga", 0.3333, 0.5, 0.4273], ["Ga", 0.5, 0.8333, 0.4273], ["Ga", 0.5, 0.3333, 0.4273], ["Ga", 0.6667, 0.6667, 0.4273], ["Ga", 0.8333, 1.0, 0.4273], ["Ga", 0.6667, 0.1667, 0.4273], ["Ga", 0.8333, 0.5, 0.4273], ["Ga", 0.0, 0.8333, 0.4273], ["Ga", 1.0, 0.3333, 0.4273], ["N", 0.0, 0.5, 0.4138], ["N", 0.1667, 0.8333, 0.4138], ["N", 0.0, 0.0, 0.4138], ["N", 0.1667, 0.3333, 0.4138], ["N", 0.3333, 0.6667, 0.4138], ["N", 0.3333, 0.1667, 0.4138], ["N", 0.5, 0.5, 0.4138], ["N", 0.6667, 0.8333, 0.4138], ["N", 0.5, 0.0, 0.4138], ["N", 0.6667, 0.3333, 0.4138], ["N", 0.8333, 0.6667, 0.4138], ["N", 0.8333, 0.1667, 0.4138], ["Ga", 0.0, 0.5, 0.3726], ["Ga", 0.1667, 0.8333, 0.3726], ["Ga", 0.0, 0.0, 0.3726], ["Ga", 0.1667, 0.3333, 0.3726], ["Ga", 0.3333, 0.6667, 0.3726], ["Ga", 0.3333, 0.1667, 0.3726], ["Ga", 0.5, 0.5, 0.3726], ["Ga", 0.6667, 0.8333, 0.3726], ["Ga", 0.5, 0.0, 0.3726], ["Ga", 0.6667, 0.3333, 0.3726], ["Ga", 0.8333, 0.6667, 0.3726], ["Ga", 0.8333, 0.1667, 0.3726], ["N", 0.1667, 0.6667, 0.3591], ["N", 0.3333, 1.0, 0.3591], ["N", 0.1667, 0.1667, 0.3591], ["N", 0.3333, 0.5, 0.3591], ["N", 0.5, 0.8333, 0.3591], ["N", 0.5, 0.3333, 0.3591], ["N", 0.6667, 0.6667, 0.3591], ["N", 0.8333, 1.0, 0.3591], ["N", 0.6667, 0.1667, 0.3591], ["N", 0.8333, 0.5, 0.3591], ["N", 0.0, 0.8333, 0.3591], ["N", 1.0, 0.3333, 0.3591], ["H", 0.3333, 1.0, 0.3376], ["H", 0.1667, 0.1667, 0.3376], ["H", 0.3333, 0.5, 0.3376], ["H", 0.5, 0.8333, 0.3376], ["H", 0.6667, 0.6667, 0.3376], ["H", 0.6667, 0.1667, 0.3376], ["H", 0.8333, 0.5, 0.3376], ["H", 0.0, 0.8333, 0.3376], ["H", 1.0, 0.3333, 0.3376], ["Ga", 0.9946, 0.4966, 0.0005], ["Ga", 0.1644, 0.8313, 0.0007], ["Ga", 0.9964, 0.9997, 0.0019], ["Ga", 0.1733, 0.3308, 0.0014], ["Ga", 0.324, 0.6564, 0.9989], ["Ga", 0.3323, 0.1631, 0.0019], ["Ga", 0.5026, 0.4966, 0.9978], ["Ga", 0.6645, 0.834, 0.0011], ["Ga", 0.4947, 0.9946, 0.9983], ["Ga", 0.6636, 0.3297, 0.0016], ["Ga", 0.8297, 0.6606, 0.9979], ["Ga", 0.8346, 0.1693, 0.0039], ["N", 0.1615, 0.6632, 0.0133], ["N", 0.3318, 0.9959, 0.0146], ["N", 0.165, 0.1623, 0.0146], ["N", 0.3388, 0.4994, 0.0135], ["N", 0.4917, 0.8266, 0.0121], ["N", 0.4962, 0.3302, 0.0143], ["N", 0.6667, 0.6671, 0.0125], ["N", 0.8312, 0.0006, 0.0156], ["N", 0.6624, 0.1606, 0.0133], ["N", 0.8308, 0.4981, 0.0146], ["N", 0.9948, 0.8297, 0.0123], ["N", 0.0055, 0.3344, 0.0138], ["Ga", 0.1664, 0.6663, 0.0546], ["Ga", 0.3335, 0.9995, 0.0551], ["Ga", 0.1668, 0.1663, 0.0554], ["Ga", 0.3355, 0.5008, 0.0545], ["Ga", 0.4983, 0.8325, 0.054], ["Ga", 0.4994, 0.3337, 0.0549], ["Ga", 0.6668, 0.6661, 0.054], ["Ga", 0.833, 0.9996, 0.0559], ["Ga", 0.6649, 0.1655, 0.0549], ["Ga", 0.8333, 0.5005, 0.055], ["Ga", 0.9988, 0.8319, 0.0543], ["Ga", 0.0017, 0.3344, 0.0552], ["N", 0.0, 0.5, 0.0683], ["N", 0.1667, 0.8333, 0.0683], ["N", 0.0, 0.0, 0.0683], ["N", 0.1667, 0.3333, 0.0683], ["N", 0.3333, 0.6667, 0.0683], ["N", 0.3333, 0.1667, 0.0683], ["N", 0.5, 0.5, 0.0683], ["N", 0.6667, 0.8333, 0.0683], ["N", 0.5, 0.0, 0.0683], ["N", 0.6667, 0.3333, 0.0683], ["N", 0.8333, 0.6667, 0.0683], ["N", 0.8333, 0.1667, 0.0683], ["Ga", 0.0, 0.5, 0.1095], ["Ga", 0.1667, 0.8333, 0.1095], ["Ga", 0.0, 0.0, 0.1095], ["Ga", 0.1667, 0.3333, 0.1095], ["Ga", 0.3333, 0.6667, 0.1095], ["Ga", 0.3333, 0.1667, 0.1095], ["Ga", 0.5, 0.5, 0.1095], ["Ga", 0.6667, 0.8333, 0.1095], ["Ga", 0.5, 0.0, 0.1095], ["Ga", 0.6667, 0.3333, 0.1095], ["Ga", 0.8333, 0.6667, 0.1095], ["Ga", 0.8333, 0.1667, 0.1095], ["N", 0.1667, 0.6667, 0.123], ["N", 0.3333, 1.0, 0.123], ["N", 0.1667, 0.1667, 0.123], ["N", 0.3333, 0.5, 0.123], ["N", 0.5, 0.8333, 0.123], ["N", 0.5, 0.3333, 0.123], ["N", 0.6667, 0.6667, 0.123], ["N", 0.8333, 1.0, 0.123], ["N", 0.6667, 0.1667, 0.123], ["N", 0.8333, 0.5, 0.123], ["N", 0.0, 0.8333, 0.123], ["N", 1.0, 0.3333, 0.123], ["Ga", 0.1667, 0.6667, 0.1643], ["Ga", 0.3333, 1.0, 0.1643], ["Ga", 0.1667, 0.1667, 0.1643], ["Ga", 0.3333, 0.5, 0.1643], ["Ga", 0.5, 0.8333, 0.1643], ["Ga", 0.5, 0.3333, 0.1643], ["Ga", 0.6667, 0.6667, 0.1643], ["Ga", 0.8333, 1.0, 0.1643], ["Ga", 0.6667, 0.1667, 0.1643], ["Ga", 0.8333, 0.5, 0.1643], ["Ga", 0.0, 0.8333, 0.1643], ["Ga", 1.0, 0.3333, 0.1643], ["N", 0.0, 0.5, 0.1778], ["N", 0.1667, 0.8333, 0.1778], ["N", 0.0, 0.0, 0.1778], ["N", 0.1667, 0.3333, 0.1778], ["N", 0.3333, 0.6667, 0.1778], ["N", 0.3333, 0.1667, 0.1778], ["N", 0.5, 0.5, 0.1778], ["N", 0.6667, 0.8333, 0.1778], ["N", 0.5, 0.0, 0.1778], ["N", 0.6667, 0.3333, 0.1778], ["N", 0.8333, 0.6667, 0.1778], ["N", 0.8333, 0.1667, 0.1778], ["Ga", 0.0, 0.5, 0.2191], ["Ga", 0.1667, 0.8333, 0.2191], ["Ga", 0.0, 0.0, 0.2191], ["Ga", 0.1667, 0.3333, 0.2191], ["Ga", 0.3333, 0.6667, 0.2191], ["Ga", 0.3333, 0.1667, 0.2191], ["Ga", 0.5, 0.5, 0.2191], ["Ga", 0.6667, 0.8333, 0.2191], ["Ga", 0.5, 0.0, 0.2191], ["Ga", 0.6667, 0.3333, 0.2191], ["Ga", 0.8333, 0.6667, 0.2191], ["Ga", 0.8333, 0.1667, 0.2191], ["N", 0.1667, 0.6667, 0.2326], ["N", 0.3333, 1.0, 0.2326], ["N", 0.1667, 0.1667, 0.2326], ["N", 0.3333, 0.5, 0.2326], ["N", 0.5, 0.8333, 0.2326], ["N", 0.5, 0.3333, 0.2326], ["N", 0.6667, 0.6667, 0.2326], ["N", 0.8333, 1.0, 0.2326], ["N", 0.6667, 0.1667, 0.2326], ["N", 0.8333, 0.5, 0.2326], ["N", 0.0, 0.8333, 0.2326], ["N", 1.0, 0.3333, 0.2326], ["H", 0.3333, 1.0, 0.2541], ["H", 0.1667, 0.1667, 0.2541], ["H", 0.3333, 0.5, 0.2541], ["H", 0.5, 0.8333, 0.2541], ["H", 0.6667, 0.6667, 0.2541], ["H", 0.6667, 0.1667, 0.2541], ["H", 0.8333, 0.5, 0.2541], ["H", 0.0, 0.8333, 0.2541], ["H", 1.0, 0.3333, 0.2541], ["O", 0.4571, 0.9901, 0.9598], ["Si", 0.863, 0.7027, 0.8462], ["Si", 0.5204, 0.6439, 0.7595], ["O", 0.1042, 0.8353, 0.7545], ["Nd", 0.1634, 0.1349, 0.9265], ["O", 0.0409, 0.4928, 0.8406], ["O", 0.1826, 0.6378, 0.7643], ["O", 0.6121, 0.9926, 0.7259], ["O", 0.5108, 0.5483, 0.6293], ["O", 0.1486, 0.593, 0.6714], ["O", 0.3668, 0.9715, 0.8427], ["O", 0.291, 0.2817, 0.8882], ["O", 0.6602, 0.3378, 0.9638], ["Si", 0.1002, 0.3876, 0.8465], ["Nd", 0.4823, 0.0878, 0.7373], ["O", 0.9794, 0.9097, 0.913], ["Si", 0.9361, 0.162, 0.6622], ["O", 0.815, 0.6231, 0.9592], ["Si", 0.8705, 0.0913, 0.8482], ["Si", 0.8478, 0.9107, 0.8983], ["O", 0.8315, 0.0253, 0.9185], ["Si", 0.8749, 0.4452, 0.8407], ["O", 0.2247, 0.7426, 0.8962], ["O", 0.2863, 0.0035, 0.9171], ["O", 0.4468, 0.1152, 0.6685], ["O", 0.4942, 0.5314, 0.8739], ["O", 0.1504, 0.3384, 0.8185], ["Si", 0.3175, 0.9908, 0.9501], ["O", 0.5493, 0.2871, 0.82], ["O", 0.5144, 0.7697, 0.8554], ["Nd", 0.4154, 0.2059, 0.856], ["Nd", 0.4265, 0.8976, 0.8854], ["Si", 0.221, 0.5221, 0.7529], ["O", 0.6858, 0.4487, 0.9156], ["O", 0.3281, 0.6759, 0.6294], ["O", 0.8542, 0.1795, 0.9622], ["O", 0.6286, 0.3023, 0.6311], ["O", 0.7226, 0.4134, 0.7781], ["O", 0.583, 0.7834, 0.7771], ["Si", 0.6391, 0.4387, 0.7535], ["Si", 0.5306, 0.2778, 0.6576], ["Si", 0.6724, 0.6862, 0.6413], ["O", 0.876, 0.1533, 0.7403], ["O", 0.9826, 0.8373, 0.8301], ["O", 0.7108, 0.0462, 0.8443], ["Si", 0.0734, 0.0777, 0.7036], ["Si", 0.0388, 0.2204, 0.7482], ["Nd", 0.7833, 0.735, 0.7141], ["O", 0.4126, 0.7432, 0.682], ["O", 0.3087, 0.1254, 0.9635], ["O", 0.9745, 0.0295, 0.9638], ["O", 0.6155, 0.3687, 0.6845], ["O", 0.2301, 0.3732, 0.63], ["O", 0.0694, 0.3719, 0.9286], ["O", 0.9734, 0.2483, 0.861], ["O", 0.2079, 0.1321, 0.8198], ["Si", 0.1252, 0.8622, 0.7181], ["Si", 0.7083, 0.3295, 0.8989], ["O", 0.9668, 0.4741, 0.6296], ["O", 0.2615, 0.0274, 0.6237], ["Si", 0.6017, 0.6972, 0.866], ["O", 0.0434, 0.1049, 0.6711], ["O", 0.7118, 0.6971, 0.8434], ["O", 0.5394, 0.4918, 0.9599], ["O", 0.8968, 0.9889, 0.8685], ["Si", 0.3949, 0.6136, 0.7007], ["O", 0.2628, 0.5968, 0.9625], ["Si", 0.2919, 0.7171, 0.6591], ["Si", 0.76, 0.1138, 0.7157], ["Si", 0.002, 0.4652, 0.6618], ["Si", 0.3376, 0.446, 0.8868], ["O", 0.3509, 0.901, 0.7758], ["O", 0.2552, 0.5498, 0.7199], ["O", 0.8054, 0.0893, 0.6847], ["O", 0.9036, 0.6949, 0.8782], ["O", 0.7896, 0.6534, 0.629], ["O", 0.0847, 0.1553, 0.774], ["Si", 0.3654, 0.9971, 0.6443], ["Si", 0.7533, 0.3964, 0.7016], ["O", 0.3585, 0.5358, 0.7684], ["O", 0.8866, 0.4701, 0.6821], ["O", 0.4832, 0.9868, 0.6267], ["O", 0.6901, 0.8948, 0.9644], ["O", 0.6816, 0.8234, 0.6277], ["O", 0.4027, 0.304, 0.6501], ["Si", 0.6652, 0.2832, 0.8001], ["O", 0.9541, 0.4603, 0.9627], ["O", 0.5016, 0.3007, 0.7445], ["O", 0.8564, 0.5711, 0.8288], ["O", 0.3352, 0.5018, 0.9182], ["O", 0.2172, 0.3341, 0.9631], ["O", 0.8962, 0.1347, 0.6292], ["O", 0.7296, 0.2497, 0.7145], ["O", 0.2323, 0.4688, 0.867], ["Si", 0.2303, 0.7942, 0.7551], ["O", 0.0073, 0.3259, 0.6694], ["O", 0.1288, 0.2238, 0.7208], ["O", 0.6058, 0.1352, 0.7838], ["O", 0.5199, 0.6644, 0.7243], ["O", 0.8055, 0.2918, 0.9187], ["O", 0.9932, 0.751, 0.702], ["Nd", 0.5568, 0.9247, 0.8091], ["O", 0.1899, 0.0252, 0.708], ["Si", 0.2264, 0.4625, 0.9438], ["Si", 0.0993, 0.1783, 0.808], ["Nd", 0.0334, 0.72, 0.9159], ["O", 0.9362, 0.9605, 0.719], ["O", 0.8017, 0.3153, 0.8189], ["Si", 0.3693, 0.4301, 0.6481], ["O", 0.5652, 0.1945, 0.8894], ["O", 0.6923, 0.7753, 0.8949], ["O", 0.3727, 0.49, 0.6791], ["O", 0.2678, 0.8429, 0.7217], ["O", 0.624, 0.5766, 0.7602], ["O", 0.9378, 0.0839, 0.8181], ["O", 0.1759, 0.8493, 0.9617], ["Nd", 0.1811, 0.9151, 0.8116], ["Si", 0.8307, 0.0203, 0.9523], ["O", 0.756, 0.4977, 0.7271], ["Si", 0.9185, 0.3306, 0.9428], ["Si", 0.6716, 0.4764, 0.9494], ["O", 0.0841, 0.3768, 0.7584], ["O", 0.6658, 0.6819, 0.6744], ["O", 0.2644, 0.8485, 0.6588], ["O", 0.8068, 0.4043, 0.8717]]}, "structure_after_r2scan": {"lattice_angstrom": [[9.567, 5.524, 0.0], [-9.567, 5.524, 0.0], [0.0, 0.0, 47.423]], "sites_fractional": [["Ga", 0.0007, 0.5007, 0.5931], ["Ga", 0.1794, 0.8529, 0.5907], ["Ga", 0.9964, 0.0048, 0.589], ["Ga", 0.1768, 0.3416, 0.5934], ["Ga", 0.3363, 0.6726, 0.592], ["Ga", 0.3301, 0.1541, 0.5925], ["Ga", 0.5024, 0.505, 0.5896], ["Ga", 0.668, 0.832, 0.5906], ["Ga", 0.508, 0.001, 0.5893], ["Ga", 0.6678, 0.3313, 0.5937], ["Ga", 0.8313, 0.6637, 0.5918], ["Ga", 0.8463, 0.1672, 0.5938], ["N", 0.1662, 0.6747, 0.5799], ["N", 0.3447, 0.0047, 0.5744], ["N", 0.1691, 0.1677, 0.5799], ["N", 0.3368, 0.5064, 0.5773], ["N", 0.5036, 0.8326, 0.5771], ["N", 0.4962, 0.33, 0.5801], ["N", 0.6689, 0.6661, 0.5762], ["N", 0.8322, 0.9993, 0.5766], ["N", 0.6793, 0.1701, 0.5794], ["N", 0.833, 0.4981, 0.5788], ["N", 0.0025, 0.8378, 0.5801], ["N", 0.0085, 0.3367, 0.5792], ["Ga", 0.1664, 0.6674, 0.5378], ["Ga", 0.3349, 0.0007, 0.5351], ["Ga", 0.168, 0.1681, 0.5373], ["Ga", 0.3336, 0.5011, 0.5368], ["Ga", 0.5002, 0.8327, 0.5366], ["Ga", 0.4997, 0.3324, 0.5378], ["Ga", 0.6668, 0.6668, 0.5362], ["Ga", 0.8321, 0.0001, 0.5361], ["Ga", 0.6694, 0.1677, 0.5378], ["Ga", 0.833, 0.4992, 0.5376], ["Ga", 0.9998, 0.8331, 0.5372], ["Ga", 0.0011, 0.3336, 0.5379], ["N", 0.0, 0.5, 0.5234], ["N", 0.1667, 0.8333, 0.5234], ["N", 0.0, 0.0, 0.5234], ["N", 0.1667, 0.3333, 0.5234], ["N", 0.3333, 0.6667, 0.5234], ["N", 0.3333, 0.1667, 0.5234], ["N", 0.5, 0.5, 0.5234], ["N", 0.6667, 0.8333, 0.5234], ["N", 0.5, 0.0, 0.5234], ["N", 0.6667, 0.3333, 0.5234], ["N", 0.8333, 0.6667, 0.5234], ["N", 0.8333, 0.1667, 0.5234], ["Ga", 0.0, 0.5, 0.4821], ["Ga", 0.1667, 0.8333, 0.4821], ["Ga", 0.0, 0.0, 0.4821], ["Ga", 0.1667, 0.3333, 0.4821], ["Ga", 0.3333, 0.6667, 0.4821], ["Ga", 0.3333, 0.1667, 0.4821], ["Ga", 0.5, 0.5, 0.4821], ["Ga", 0.6667, 0.8333, 0.4821], ["Ga", 0.5, 0.0, 0.4821], ["Ga", 0.6667, 0.3333, 0.4821], ["Ga", 0.8333, 0.6667, 0.4821], ["Ga", 0.8333, 0.1667, 0.4821], ["N", 0.1667, 0.6667, 0.4686], ["N", 0.3333, 1.0, 0.4686], ["N", 0.1667, 0.1667, 0.4686], ["N", 0.3333, 0.5, 0.4686], ["N", 0.5, 0.8333, 0.4686], ["N", 0.5, 0.3333, 0.4686], ["N", 0.6667, 0.6667, 0.4686], ["N", 0.8333, 1.0, 0.4686], ["N", 0.6667, 0.1667, 0.4686], ["N", 0.8333, 0.5, 0.4686], ["N", 0.0, 0.8333, 0.4686], ["N", 1.0, 0.3333, 0.4686], ["Ga", 0.1667, 0.6667, 0.4273], ["Ga", 0.3333, 1.0, 0.4273], ["Ga", 0.1667, 0.1667, 0.4273], ["Ga", 0.3333, 0.5, 0.4273], ["Ga", 0.5, 0.8333, 0.4273], ["Ga", 0.5, 0.3333, 0.4273], ["Ga", 0.6667, 0.6667, 0.4273], ["Ga", 0.8333, 1.0, 0.4273], ["Ga", 0.6667, 0.1667, 0.4273], ["Ga", 0.8333, 0.5, 0.4273], ["Ga", 0.0, 0.8333, 0.4273], ["Ga", 1.0, 0.3333, 0.4273], ["N", 0.0, 0.5, 0.4138], ["N", 0.1667, 0.8333, 0.4138], ["N", 0.0, 0.0, 0.4138], ["N", 0.1667, 0.3333, 0.4138], ["N", 0.3333, 0.6667, 0.4138], ["N", 0.3333, 0.1667, 0.4138], ["N", 0.5, 0.5, 0.4138], ["N", 0.6667, 0.8333, 0.4138], ["N", 0.5, 0.0, 0.4138], ["N", 0.6667, 0.3333, 0.4138], ["N", 0.8333, 0.6667, 0.4138], ["N", 0.8333, 0.1667, 0.4138], ["Ga", 0.0, 0.5, 0.3726], ["Ga", 0.1667, 0.8333, 0.3726], ["Ga", 0.0, 0.0, 0.3726], ["Ga", 0.1667, 0.3333, 0.3726], ["Ga", 0.3333, 0.6667, 0.3726], ["Ga", 0.3333, 0.1667, 0.3726], ["Ga", 0.5, 0.5, 0.3726], ["Ga", 0.6667, 0.8333, 0.3726], ["Ga", 0.5, 0.0, 0.3726], ["Ga", 0.6667, 0.3333, 0.3726], ["Ga", 0.8333, 0.6667, 0.3726], ["Ga", 0.8333, 0.1667, 0.3726], ["N", 0.1667, 0.6667, 0.3591], ["N", 0.3333, 1.0, 0.3591], ["N", 0.1667, 0.1667, 0.3591], ["N", 0.3333, 0.5, 0.3591], ["N", 0.5, 0.8333, 0.3591], ["N", 0.5, 0.3333, 0.3591], ["N", 0.6667, 0.6667, 0.3591], ["N", 0.8333, 1.0, 0.3591], ["N", 0.6667, 0.1667, 0.3591], ["N", 0.8333, 0.5, 0.3591], ["N", 0.0, 0.8333, 0.3591], ["N", 1.0, 0.3333, 0.3591], ["H", 0.3333, 1.0, 0.3376], ["H", 0.1667, 0.1667, 0.3376], ["H", 0.3333, 0.5, 0.3376], ["H", 0.5, 0.8333, 0.3376], ["H", 0.6667, 0.6667, 0.3376], ["H", 0.6667, 0.1667, 0.3376], ["H", 0.8333, 0.5, 0.3376], ["H", 0.0, 0.8333, 0.3376], ["H", 1.0, 0.3333, 0.3376], ["Ga", 0.9926, 0.4952, 0.9999], ["Ga", 0.1626, 0.8307, 0.9995], ["Ga", 0.9964, 0.0008, 0.0018], ["Ga", 0.172, 0.3305, 0.9998], ["Ga", 0.321, 0.6557, 0.9984], ["Ga", 0.3299, 0.1624, 0.001], ["Ga", 0.501, 0.4988, 0.9985], ["Ga", 0.6644, 0.8344, 0.9999], ["Ga", 0.4924, 0.9946, 0.9982], ["Ga", 0.662, 0.3307, 0.0014], ["Ga", 0.8301, 0.6633, 1.0], ["Ga", 0.8332, 0.1672, 0.0025], ["N", 0.1593, 0.663, 0.013], ["N", 0.3294, 0.9956, 0.0143], ["N", 0.165, 0.1643, 0.0142], ["N", 0.3357, 0.4987, 0.0132], ["N", 0.4912, 0.8264, 0.0114], ["N", 0.4938, 0.3301, 0.0141], ["N", 0.6657, 0.6684, 0.0131], ["N", 0.83, 0.0005, 0.0152], ["N", 0.6623, 0.1614, 0.0126], ["N", 0.83, 0.4977, 0.0148], ["N", 0.9963, 0.8321, 0.0127], ["N", 0.0037, 0.3327, 0.013], ["Ga", 0.1658, 0.6664, 0.0542], ["Ga", 0.333, 0.9994, 0.0547], ["Ga", 0.167, 0.1669, 0.055], ["Ga", 0.3346, 0.5003, 0.0542], ["Ga", 0.4983, 0.8322, 0.0536], ["Ga", 0.4987, 0.3333, 0.0547], ["Ga", 0.6664, 0.6668, 0.0542], ["Ga", 0.8327, 0.9997, 0.0556], ["Ga", 0.6651, 0.1655, 0.0545], ["Ga", 0.8333, 0.5001, 0.0551], ["Ga", 0.9996, 0.8327, 0.0544], ["Ga", 0.0015, 0.334, 0.0546], ["N", 0.0, 0.5, 0.0683], ["N", 0.1667, 0.8333, 0.0683], ["N", 0.0, 0.0, 0.0683], ["N", 0.1667, 0.3333, 0.0683], ["N", 0.3333, 0.6667, 0.0683], ["N", 0.3333, 0.1667, 0.0683], ["N", 0.5, 0.5, 0.0683], ["N", 0.6667, 0.8333, 0.0683], ["N", 0.5, 0.0, 0.0683], ["N", 0.6667, 0.3333, 0.0683], ["N", 0.8333, 0.6667, 0.0683], ["N", 0.8333, 0.1667, 0.0683], ["Ga", 0.0, 0.5, 0.1095], ["Ga", 0.1667, 0.8333, 0.1095], ["Ga", 0.0, 0.0, 0.1095], ["Ga", 0.1667, 0.3333, 0.1095], ["Ga", 0.3333, 0.6667, 0.1095], ["Ga", 0.3333, 0.1667, 0.1095], ["Ga", 0.5, 0.5, 0.1095], ["Ga", 0.6667, 0.8333, 0.1095], ["Ga", 0.5, 0.0, 0.1095], ["Ga", 0.6667, 0.3333, 0.1095], ["Ga", 0.8333, 0.6667, 0.1095], ["Ga", 0.8333, 0.1667, 0.1095], ["N", 0.1667, 0.6667, 0.123], ["N", 0.3333, 1.0, 0.123], ["N", 0.1667, 0.1667, 0.123], ["N", 0.3333, 0.5, 0.123], ["N", 0.5, 0.8333, 0.123], ["N", 0.5, 0.3333, 0.123], ["N", 0.6667, 0.6667, 0.123], ["N", 0.8333, 1.0, 0.123], ["N", 0.6667, 0.1667, 0.123], ["N", 0.8333, 0.5, 0.123], ["N", 0.0, 0.8333, 0.123], ["N", 1.0, 0.3333, 0.123], ["Ga", 0.1667, 0.6667, 0.1643], ["Ga", 0.3333, 1.0, 0.1643], ["Ga", 0.1667, 0.1667, 0.1643], ["Ga", 0.3333, 0.5, 0.1643], ["Ga", 0.5, 0.8333, 0.1643], ["Ga", 0.5, 0.3333, 0.1643], ["Ga", 0.6667, 0.6667, 0.1643], ["Ga", 0.8333, 1.0, 0.1643], ["Ga", 0.6667, 0.1667, 0.1643], ["Ga", 0.8333, 0.5, 0.1643], ["Ga", 0.0, 0.8333, 0.1643], ["Ga", 1.0, 0.3333, 0.1643], ["N", 0.0, 0.5, 0.1778], ["N", 0.1667, 0.8333, 0.1778], ["N", 0.0, 0.0, 0.1778], ["N", 0.1667, 0.3333, 0.1778], ["N", 0.3333, 0.6667, 0.1778], ["N", 0.3333, 0.1667, 0.1778], ["N", 0.5, 0.5, 0.1778], ["N", 0.6667, 0.8333, 0.1778], ["N", 0.5, 0.0, 0.1778], ["N", 0.6667, 0.3333, 0.1778], ["N", 0.8333, 0.6667, 0.1778], ["N", 0.8333, 0.1667, 0.1778], ["Ga", 0.0, 0.5, 0.2191], ["Ga", 0.1667, 0.8333, 0.2191], ["Ga", 0.0, 0.0, 0.2191], ["Ga", 0.1667, 0.3333, 0.2191], ["Ga", 0.3333, 0.6667, 0.2191], ["Ga", 0.3333, 0.1667, 0.2191], ["Ga", 0.5, 0.5, 0.2191], ["Ga", 0.6667, 0.8333, 0.2191], ["Ga", 0.5, 0.0, 0.2191], ["Ga", 0.6667, 0.3333, 0.2191], ["Ga", 0.8333, 0.6667, 0.2191], ["Ga", 0.8333, 0.1667, 0.2191], ["N", 0.1667, 0.6667, 0.2326], ["N", 0.3333, 1.0, 0.2326], ["N", 0.1667, 0.1667, 0.2326], ["N", 0.3333, 0.5, 0.2326], ["N", 0.5, 0.8333, 0.2326], ["N", 0.5, 0.3333, 0.2326], ["N", 0.6667, 0.6667, 0.2326], ["N", 0.8333, 1.0, 0.2326], ["N", 0.6667, 0.1667, 0.2326], ["N", 0.8333, 0.5, 0.2326], ["N", 0.0, 0.8333, 0.2326], ["N", 1.0, 0.3333, 0.2326], ["H", 0.3333, 1.0, 0.2541], ["H", 0.1667, 0.1667, 0.2541], ["H", 0.3333, 0.5, 0.2541], ["H", 0.5, 0.8333, 0.2541], ["H", 0.6667, 0.6667, 0.2541], ["H", 0.6667, 0.1667, 0.2541], ["H", 0.8333, 0.5, 0.2541], ["H", 0.0, 0.8333, 0.2541], ["H", 1.0, 0.3333, 0.2541], ["O", 0.451, 0.9881, 0.9602], ["Si", 0.8406, 0.7232, 0.8415], ["Si", 0.5211, 0.6227, 0.7597], ["O", 0.1056, 0.8272, 0.7579], ["Nd", 0.1525, 0.1261, 0.9257], ["O", 0.0225, 0.4999, 0.8383], ["O", 0.192, 0.6302, 0.7663], ["O", 0.6146, 0.9685, 0.7243], ["O", 0.5154, 0.5492, 0.6298], ["O", 0.1499, 0.5822, 0.672], ["O", 0.3054, 0.9726, 0.8492], ["O", 0.2791, 0.2893, 0.8884], ["O", 0.6487, 0.3437, 0.9639], ["Si", 0.0865, 0.3982, 0.845], ["Nd", 0.4994, 0.0623, 0.7446], ["O", 0.9865, 0.8963, 0.9158], ["Si", 0.9421, 0.1504, 0.6609], ["O", 0.8163, 0.6307, 0.9613], ["Si", 0.8766, 0.0969, 0.8517], ["Si", 0.8643, 0.8892, 0.8939], ["O", 0.8585, 0.0212, 0.9167], ["Si", 0.8602, 0.4581, 0.8441], ["O", 0.1652, 0.7067, 0.8972], ["O", 0.2986, 0.0086, 0.9159], ["O", 0.4424, 0.1091, 0.6677], ["O", 0.4857, 0.5428, 0.8733], ["O", 0.1258, 0.3483, 0.8156], ["Si", 0.3121, 0.9873, 0.9493], ["O", 0.4971, 0.2333, 0.8148], ["O", 0.4873, 0.7723, 0.8557], ["Nd", 0.3964, 0.2086, 0.8566], ["Nd", 0.3601, 0.8682, 0.8841], ["Si", 0.225, 0.5148, 0.7526], ["O", 0.7063, 0.4806, 0.9178], ["O", 0.3269, 0.6703, 0.6296], ["O", 0.8491, 0.1712, 0.9604], ["O", 0.6328, 0.2931, 0.6309], ["O", 0.7138, 0.3861, 0.781], ["O", 0.5857, 0.7618, 0.7775], ["Si", 0.6365, 0.4108, 0.7547], ["Si", 0.5327, 0.2705, 0.657], ["Si", 0.6783, 0.6848, 0.642], ["O", 0.8749, 0.1448, 0.7371], ["O", 0.9593, 0.8295, 0.8208], ["O", 0.7127, 0.0311, 0.8505], ["Si", 0.0647, 0.0548, 0.7037], ["Si", 0.0351, 0.2125, 0.7465], ["Nd", 0.7844, 0.7092, 0.7152], ["O", 0.4185, 0.7332, 0.6818], ["O", 0.2975, 0.1193, 0.9626], ["O", 0.9803, 0.0328, 0.964], ["O", 0.6189, 0.3631, 0.6836], ["O", 0.2357, 0.372, 0.63], ["O", 0.0577, 0.3702, 0.9275], ["O", 0.9693, 0.2603, 0.8616], ["O", 0.1938, 0.1514, 0.8218], ["Si", 0.1286, 0.8483, 0.7212], ["Si", 0.7143, 0.3547, 0.8999], ["O", 0.9674, 0.4651, 0.6301], ["O", 0.2525, 0.0072, 0.6234], ["Si", 0.5865, 0.7108, 0.866], ["O", 0.0424, 0.0875, 0.6709], ["O", 0.6908, 0.7253, 0.8393], ["O", 0.5388, 0.5068, 0.9604], ["O", 0.9343, 0.0086, 0.869], ["Si", 0.4035, 0.6062, 0.7009], ["O", 0.2504, 0.5911, 0.9626], ["Si", 0.2934, 0.7077, 0.66], ["Si", 0.756, 0.0949, 0.7128], ["Si", 0.0042, 0.4527, 0.6622], ["Si", 0.3258, 0.4534, 0.8854], ["O", 0.3466, 0.8948, 0.7817], ["O", 0.2647, 0.5508, 0.72], ["O", 0.8037, 0.0795, 0.6813], ["O", 0.8815, 0.7528, 0.8754], ["O", 0.7925, 0.6495, 0.629], ["O", 0.07, 0.1494, 0.7744], ["Si", 0.3612, 0.9859, 0.6448], ["Si", 0.7485, 0.3754, 0.7017], ["O", 0.3578, 0.516, 0.7677], ["O", 0.8861, 0.4474, 0.6833], ["O", 0.4783, 0.9777, 0.6265], ["O", 0.6962, 0.8897, 0.9628], ["O", 0.6879, 0.8221, 0.6281], ["O", 0.4084, 0.3, 0.6478], ["Si", 0.6445, 0.2571, 0.8039], ["O", 0.939, 0.45, 0.9627], ["O", 0.5045, 0.2695, 0.7449], ["O", 0.8167, 0.569, 0.8334], ["O", 0.3227, 0.5139, 0.9163], ["O", 0.211, 0.3324, 0.9609], ["O", 0.9137, 0.1269, 0.6271], ["O", 0.7145, 0.2229, 0.7131], ["O", 0.2253, 0.478, 0.8641], ["Si", 0.2325, 0.7872, 0.7599], ["O", 0.0148, 0.3144, 0.6682], ["O", 0.125, 0.2022, 0.7208], ["O", 0.623, 0.1137, 0.789], ["O", 0.5275, 0.6492, 0.7246], ["O", 0.786, 0.2864, 0.9195], ["O", 0.9971, 0.7272, 0.7068], ["Nd", 0.5932, 0.9076, 0.8125], ["O", 0.1808, 0.0039, 0.7087], ["Si", 0.2151, 0.4613, 0.9425], ["Si", 0.082, 0.1872, 0.8079], ["Nd", 0.9816, 0.6881, 0.9171], ["O", 0.9226, 0.9373, 0.7175], ["O", 0.7599, 0.3092, 0.8293], ["Si", 0.3748, 0.4264, 0.6481], ["O", 0.5725, 0.2456, 0.8857], ["O", 0.689, 0.7931, 0.8926], ["O", 0.3792, 0.4801, 0.6796], ["O", 0.2782, 0.8418, 0.7267], ["O", 0.6193, 0.5489, 0.7603], ["O", 0.922, 0.0907, 0.8188], ["O", 0.1693, 0.8436, 0.9601], ["Nd", 0.1792, 0.9468, 0.8096], ["Si", 0.836, 0.0143, 0.9498], ["O", 0.7549, 0.4727, 0.7285], ["Si", 0.9068, 0.3229, 0.942], ["Si", 0.67, 0.4887, 0.9512], ["O", 0.0824, 0.3712, 0.7549], ["O", 0.6752, 0.6788, 0.6751], ["O", 0.2675, 0.8402, 0.6608], ["O", 0.8425, 0.4538, 0.8784]]}, "definitions": "The barrier for holes is the channel's valence edge less the insulator's, and that for electrons is the insulator's conduction edge less the channel's. By our own rule, the glass's valence edge passes over one filled level for every 20 anions, which in oxides usually puts it 0.2 to 0.7 eV under the highest, and with nitrogen can put it further. Its conduction edge passes over up to as many empty levels that are spread over fewer than ten atoms.", "run_times": ["r²SCAN and HSE06 on the channel's crystal in our DFT code (4 atoms): 11 s on 16 vCPUs (Intel Xeon).", "melt, quench and vibrations of the glass with PET-MAD, 6 runs (116 atoms): 2,160 to 2,812 s each on 4 vCPUs (AMD EPYC).", "r²SCAN relaxation of the glass in our DFT code, 6 runs (116 atoms): 204 to 504 s each on 16 vCPUs (AMD EPYC, Intel Xeon).", "levels of the glass in our DFT code, once with HSE06 and twice with dielectric-dependent PBE0, 6 runs (116 atoms): 212 to 333 s each on 16 vCPUs (AMD EPYC).", "melt and quench of the insulator on the channel with PET-MAD, 10 runs (293 atoms): 1,162 to 1,836 s each on 16 vCPUs (AMD EPYC).", "r²SCAN relaxation of the stack in our DFT code, 10 runs (383 atoms): 676 to 1,951 s each on 16 vCPUs (Intel Xeon)."]}